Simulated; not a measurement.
{"formula": "CaNi2O4", "space_group": "I4_1/amd", "property": "band gap", "method": {"name": "HSE06, without phonons or spin–orbit coupling", "program": "dft", "known_error": "In our tests on 44 magnetic insulators of 3d metals, HSE06 missed the measured gap, mostly an edge of absorption, by 0.7 eV on average, and was usually too wide."}, "notes": ["The least direct gap is taken within one spin.", "HSE06's band edges were sought on its k-mesh, at points where the ground state's bands lie at or near their edges, and where its own levels pointed to a narrower gap. So a place that symmetry doesn't fix is usually taken from those bands, and is only rough.", "HSE06 can hold up moments and open a false gap in a compound that is really a metal, as many with one d electron or a mixed valence are.", "Coordinates of k are in the reciprocal axes of the conventional cell.", "The remaining notes are on the crystal's structure and ground state.", "r²SCAN+U can choose the wrong magnetic order, or give one to a crystal that really has none.", "With a U, an order of the d orbitals can distort a crystal far more than it really does."], "caution": "The crystal's structure or ground state is in some doubt; see the notes after the results.", "values": {"band_gap_eV": 1.99, "gap_type": "indirect", "valence_top_at": "Γ", "conduction_bottom_at": "zone-boundary point k = (0.5, 0.5, 0.5)", "least_direct_gap_eV": 2.41, "least_direct_gap_at": "near k = (0.5, 0.41, 0.46)", "sizes_of_the_largest_moments_within_atomic_spheres_μB": {"Ni": 0.92}}, "structure": {"origin_choice": 2, "cell": {"a": 5.695, "c": 9.748}, "sites": [["Ca", "4a", 0, 0.75, 0.125], ["Ni", "8d", 0, 0, 0.5], ["O", "16h", 0, 0.0327, 0.2747]], "relaxed_in": "r²SCAN+U (U = 2.4 eV on Ni)", "starting_structure": "a calculated one from the Materials Project"}, "ground_state": {"method": "r²SCAN+U", "program": "dft", "energy_above_hull_meV_per_atom": 99, "band_gap_eV": 0.48, "magnetic_order": "ferromagnetic"}, "notes_on_the_results": {"notes": ["Both edges belong to the majority spin.", "The remaining notes are on the crystal's structure and ground state.", "The crystal's relaxation moved far from the starting structure.", "The crystal's relaxation began in space group Fd-3m with 14 atoms in the primitive cell, and didn't keep that symmetry.", "Another structure of this formula, one from the Materials Project in space group Pnma, lies 90 meV per atom below the crystal.", "The gap depends on the magnetic order: on the k-points of the final runs in r²SCAN+U, an order with opposed spins at +3.0 meV per Ni has a gap about 0.4 eV wider than the given order's."]}, "run_times": {"this_property": ["HSE06 single point with band energies (14 atoms, 75 k-points, bands at 4 k-points, spin-polarised): 61 s on 16 vCPUs (Intel Xeon)."]}}